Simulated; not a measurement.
{"formula": "CuGa2AsTe2", "space_group": "I-4m2", "property": "point defect", "of": {"defect": "As vacancy"}, "method": {"name": "DD-RSH-CAM supercell at one k-point, with the atoms held where r²SCAN+rVV10 left them after a search in PBEsol, and corrected for its size", "program": "VASP 6.6.1, with our DFT code for the band gap and the permittivities, and pydefect 0.10.1 for the correction", "known_error": "Seven anion vacancies' levels were 0.2 eV from measured ones on average."}, "notes": ["Those differ slightly, which adds to the error of any difference between the runs, and can by itself fail a check.", "VASP then ran DD-RSH-CAM on four of the defect's structures and on the perfect cell, with the atoms held. Those are the states that were stable in r²SCAN or might become so, and the hybrid hasn't tested any other charge. The valence-band top is the perfect cell's highest level, moved by r²SCAN's step from its k-point to the true top, and the gap of 1.2 eV is DD-RSH-CAM's by our DFT code. These values leave out spin–orbit coupling, which narrows the ground state's gap by 0.15 eV. DD-RSH-CAM's share of exact exchange falls from 100% at short range to 8% at long range, which is the inverse of the crystal's electronic permittivity, and is half way between at 0.4 Å. In our tests DD-RSH-CAM gives Cu₂O its measured gap, but makes those of CuCl, CuBr and CuI 0.5 to 0.8 eV too wide.", "The remaining notes are on the crystal's structure and ground state.", "The ground state's two gaps alone don't show whether spin–orbit coupling has inverted the bands.", "r²SCAN+rVV10 puts Cu's and Ag's filled d levels too high, so such a compound's gap is typically 0.6 to 1.1 eV too narrow, and can close.", "With spin–orbit coupling a gap in r²SCAN+rVV10 is usually too narrow, unless the bands are inverted, so it needn't be nearer the real one than the gap without."], "caution": "Some of these results are doubtful; see the notes after them.", "structure": {"cell": {"a": 4.141, "c": 17.755}, "sites": [["Cu", "2a", 0, 0, 0], ["Ga", "4e", 0, 0, 0.3266], ["As", "2c", 0, 0.5, 0.25], ["Te", "4f", 0, 0.5, 0.582]], "relaxed_in": "r²SCAN+rVV10", "starting_structure": "a calculated one, made by putting other elements into a structure from the Materials Project or the Crystallography Open Database and relaxing it with the learned potential PET-OMat"}, "values": {"host_band_gap_eV": 1.17, "stable_charges": [1, -1, -3], "transition_levels": [{"charges": "+1/-1", "above_valence_band_eV": 0.22, "below_conduction_band_eV": 0.95}, {"charges": "-1/-3", "above_valence_band_eV": 1.15, "below_conduction_band_eV": 0.03}]}, "ground_state": {"method": "r²SCAN+rVV10", "program": "our DFT code", "energy_above_hull_meV_per_atom": 17, "magnetic_order": "none"}, "notes_on_the_results": {"notes": ["Charges from +3 to −3 were calculated, in a supercell of 54 atoms whose images lie 12.4 Å apart. There, at one mean-value k-point, away from Γ, VASP relaxed 19 defect structures with PBEsol, and then, with r²SCAN+rVV10, the best at each charge that the defect held. A relaxation stops, often at its first step in the second functional, once it is predicted to gain under 4 meV more in the first or 8 meV in the second, and that gain is counted. One that runs out of steps may have up to 50 meV left. The size correction (after Kumagai and Oba) uses a static permittivity of 12.3 to 12.5 by axis, from our DFT code's perturbation theory with r²SCAN. That functional gives this crystal a direct gap of only 0.42 eV, so the permittivity is a rough one, from a coarse k-mesh that avoids the points of high symmetry.", "As the Fermi level rises through the gap, the defect's charge goes from +1 to −1, then −3. (+1/−1) lies 0.22 eV above the valence-band top and 0.95 eV below the conduction-band bottom. It takes more than one electron at once (negative U), and there the charge 0 lies 0.19 eV higher by a hydrogen-like estimate. (−1/−3) lies 1.15 eV above the valence-band top and 0.03 eV below the conduction-band bottom. It takes more than one electron at once (negative U), and there the charge −2 lies 0.10 eV higher.", "Counting from the valence-band top, the study from r²SCAN+rVV10's energies, in HSE06's gap of 0.9 eV, has (+1/−1) at 0.44 eV; (−1/−3) at 0.50 eV. That puts (+1/−1) 0.50 eV and (−1/−3) 0.44 eV below HSE06's conduction-band bottom. Not all of that study's levels are settled.", "At a charge of +1, its 4 nearest Ga (at first 2.48 Å away) move by up to 0.6 Å outwards and 0.4 Å inwards. At a charge of −1, its 4 nearest Ga (at first 2.48 Å away) move about 0.4 Å inwards. At a charge of −3, its 4 nearest Ga (at first 2.48 Å away) move about 0.65 Å inwards.", "That near the conduction-band bottom, and at so high a charge, (−1/−3) may not lie in the gap at all, given the error of the correction for the cell's size."]}, "run_times": {"this_property": ["Our DFT code, r²SCAN DFPT permittivity and Born charges with their ground state (6 atoms, 243 k-points, 3,087-point k-mesh for the density and further k-points of its own for the field's response): 34 s on 16 vCPUs (AMD EPYC).", "Our DFT code, RPA@r²SCAN dielectric matrix at one q-point with its ground state (6 atoms, 9 k-points, 635 empty bands, 150 eV screening cutoff): 14 s on 16 vCPUs (AMD EPYC).", "Our DFT code, DD-RSH-CAM single point (6 atoms, 147 k-points): 67 s on 16 vCPUs (AMD EPYC).", "Our DFT code, DD-RSH-CAM's screened stand-in single point with band energies (6 atoms, 147 k-points, bands at 4 k-points): 2.1 min on 16 vCPUs (AMD EPYC).", "Our DFT code, r²SCAN single point, 2 runs (6 atoms): 8 s (64 k-points) and 9 s (243 k-points) on 4 vCPUs (AMD EPYC).", "Our DFT code, r²SCAN single point with band energies, 3 runs (6 atoms): from 9 s (147 k-points, bands at 4 k-points) to 16 s (144 k-points, bands at 87 k-points) on 4 vCPUs (AMD EPYC), summing to 38 s.", "Our DFT code, HSE06 single point with band energies (6 atoms, 147 k-points, bands at 4 k-points): 87 s on 16 vCPUs (AMD EPYC).", "Our DFT code, HSE06 single point (6 atoms, 147 k-points): 37 s on 16 vCPUs (AMD EPYC).", "Our DFT code, r²SCAN DFPT permittivity and Born charges with their ground state (6 atoms, 64 k-points): 4.2 min on 4 vCPUs (AMD EPYC).", "Our DFT code, r²SCAN DFPT Γ-point phonons with their ground state (6 atoms, 64 k-points): 18 min on 4 vCPUs (AMD EPYC).", "pydefect, finite-size charge corrections, 24 runs: 2 to 3 s each on 4 vCPUs, summing to 52 s.", "Its runs, timed or not, include those on the perfect crystal, and the semilocal search for the defect's structures."]}}